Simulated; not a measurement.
{"formula": "Tl2CuNiCl6", "space_group": "I4/mmm", "property": "refractive index and optical absorption", "method": {"name": "r²SCAN+U by independent particles, moved to HSE06's gap, without excitons, local fields, phonons or spin–orbit coupling", "program": "dft", "known_error": "We have no test on magnets, and in our tests on 54 other crystals with direct gaps over 1.2 eV, it missed the refractive index measured below the gap by 3% on average."}, "notes": ["In a magnet one shift for all transitions is crude, and those within an ion's own shell, which colour many such crystals, are missing. If p, d or f levels of Tl form a band edge, spin–orbit coupling mixes them, which can brighten a weak or forbidden transition, though not one that parity forbids, and can shrink the spread between polarisations.", "The onsets share the error of HSE06's gap. In our tests on 44 magnetic insulators of 3d metals, HSE06 missed the measured gap, mostly an edge of absorption, by 0.7 eV on average, and was usually too wide.", "The remaining notes are on the crystal's structure and ground state.", "r²SCAN binds monovalent Cu in halides too weakly against divalent Cu and the metal, by 0.3 to 0.5 eV for each Cu atom in our tests against measurement. So it makes the real CuCl, CuBr and CuI unstable, and halides with less Cu too stable.", "r²SCAN+U can choose the wrong magnetic order, or give one to a crystal that really has none."], "caution": "The crystal's structure or ground state is in some doubt; see the notes after the results.", "values": {"refractive_index_at_long_wavelengths": 2.24, "electronic_permittivity": 5.02, "refractive_index_at_589_nm": 3.07, "refractive_index_at_589_nm_by_polarisation": {"across c": 3.38, "along c": 2.34}, "birefringence_at_long_wavelengths": 0.236, "birefringence_at_589_nm": 1.047, "abbe_number": null, "onset_of_direct_absorption_at_1_per_μm_eV": 2.05, "onset_above_band_gap_eV": 0.01, "onset_of_direct_absorption_at_10_per_μm_eV": 2.1, "direct_absorption_at_589_nm_per_μm": 11, "efficiency_of_an_ideal_solar_cell_0.5_μm_thick_by_direct_absorption_percent": 21.6}, "structure": {"cell": {"a": 6.744, "c": 10.242}, "sites": [["Tl", "4d", 0, 0.5, 0.25], ["Cu", "2a", 0, 0, 0], ["Ni", "2b", 0, 0, 0.5], ["Cl", "4e", 0, 0, 0.2748], ["Cl", "8h", 0.2411, 0.2411, 0]], "relaxed_in": "r²SCAN+U (U = 2.4 eV on Ni)", "starting_structure": "a calculated one from the Alexandria database"}, "ground_state": {"method": "r²SCAN+U", "program": "dft", "energy_above_hull_meV_per_atom": 37, "magnetic_order": "antiferromagnetic"}, "notes_on_the_results": {"notes": ["Every transition is moved up by 0.93 eV, which makes the least direct gap 2.05 eV, as in HSE06. That is also its band gap, to within 0.02 eV.", "The transition across r²SCAN+U's least direct gap is forbidden or nearly so: its Kane energy 2|p|²/m is under 0.01 eV. The first transition at that point whose mean Kane energy is 1 eV or more lies 1.85 eV higher. But absorption is strong just above that gap, so the transition across the least direct gap doesn't describe the edge.", "Some polarisation reaches 1 per μm at 2.05 eV, and at 2.13 eV all of them do, a spread of 0.09 eV. By axis, it is first reached at 2.05 eV across c and 2.13 eV along c.", "Up to 9 eV, the mean ε₂, smoothed by 0.1 eV, has peaks of 3.9 at 2.4 eV, 3.8 at 4.0 eV and 7.3 at 7.1 eV.", "Light of 589 nm lies above the direct gap, so the index there is the real part of a complex one, which we haven't tested and which can change fast with the wavelength. The mean index doesn't rise from 656 nm to 486, where it is 2.60 and 2.37, so it has no Abbe number.", "Sunlight (AM1.5G) offers 13.8 mA/cm² above the band gap of 2.04 eV, of which a film 500 nm thick on a mirror, with no reflection at its front, absorbs 13.5. With only the radiative loss of a perfect absorber with that gap, a film's efficiency would be 21.6%.", "The remaining notes are on the crystal's structure and ground state.", "The crystal has moments on Cu, which has no U, and in our tests on such compounds the gap in r²SCAN+U was typically a third of HSE06's."]}, "run_times": {"this_property": ["HSE06 single point with band energies (20 atoms, 18 k-points, bands at 6 k-points, spin-polarised): 26 s on 16 vCPUs (AMD EPYC).", "r²SCAN+U single point with independent-particle optics (20 atoms, 100 k-points, 50-point k-mesh for the optics, 202 bands, k·p interpolation between the k-points, spin-polarised): 76 s on 16 vCPUs (Intel Xeon).", "r²SCAN+U single point with independent-particle optics (20 atoms, 100 k-points, 1 k-point for the optics, 40 empty bands, spin-polarised): 40 s on 16 vCPUs (Intel Xeon).", "Together these used 38 vCPU-minutes."]}}